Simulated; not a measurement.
{"formula": "VRhSb", "space_group": "F-43m", "property": "Mössbauer parameters", "of": {"nucleus": "121Sb"}, "method": {"name": "r²SCAN", "program": "dft", "known_error": "In our tests its isomer shifts missed 16 measured ones by 0.5 mm/s on average, and its quadrupole couplings missed 83 measured ones of various elements, three of them Sb's, by 10% in the median."}, "notes": ["The parameters are for atoms at rest. Velocities are for the γ ray of 37.13 keV. The coupling is eQVzz, for the ground level's tabulated quadrupole moment Q of −543 mb (Stone, IAEA, INDC(NDS)-0833, 2021).", "The hyperfine field rests on the calculated magnetic order, leaves out its orbital and dipolar parts, and isn't given as a value. At Sb in Pd₂MnSb it was 15% too large (Phys. Rev. C 13, OSTI 7362589).", "The isomer shift is against InSb, from the density at the nucleus by a straight line that is fitted to the measured shifts of 16 sites. In our tests that line put InSb itself at +0.47 mm/s, and not at zero. How well it ranks similar crystals hasn't been tested.", "Spin–orbit coupling is left out, which can move the gradients at and beside Sb. In our tests it moved some heavy elements' by next to nothing, and Bi's in Bi₂Se₃ by over half.", "The gradients are those of the magnetic state, whose order, uneven filling of the orbitals or slight distortion can give a site a gradient or an asymmetry that the structure's symmetry forbids.", "The remaining notes are on the crystal's structure and ground state.", "r²SCAN can give a metal moments that are too large, or that the real one lacks, and can choose the wrong order.", "r²SCAN's large moments on V made several metals' volumes over 5% too large in our tests."], "caution": "Some of these results are doubtful; see the notes after them.", "values": {"sites": {"Sb": {"isomer_shift_mm_per_s": 2.17, "quadrupole_coupling_mm_per_s": -0.13, "Vzz_1e21_V_per_m2": 0.29, "asymmetry": 0, "Vzz_axis": "along ⟨100⟩", "contact_hyperfine_field_T": null}}}, "structure": {"cell": {"a": 6.067}, "sites": [["V", "4a", 0, 0, 0], ["Rh", "4c", 0.25, 0.25, 0.25], ["Sb", "4b", 0.5, 0.5, 0.5]], "relaxed_in": "r²SCAN", "starting_structure": "a calculated one from the Open Quantum Materials Database"}, "ground_state": {"method": "r²SCAN", "program": "dft", "energy_above_hull_meV_per_atom": 3, "magnetic_order": "antiferromagnetic"}, "notes_on_the_results": {"notes": ["At Sb, a coarser mesh of k-points changes the quadrupole coupling by 0.01 mm/s.", "At Sb the calculation gives a contact hyperfine field of size 15.1 T.", "By Löwdin's projections, Sb's valence shell holds 1.58 s and 3.65 p electrons, of which the p orbital along the axis of Vzz holds 1.22 electrons, and the two across it 1.21 each on average. These counts move charge from anions to cations, so they compare only between sites with like neighbours, and to about 0.03 electron. In our tests an imbalance of under 0.2 electron followed the gradient poorly. In a few test crystals an s electron was worth about −19 mm/s of shift, and a p electron +1.", "The structure's symmetry would allow no gradient at Sb, but the magnetic order, or a distortion too slight to be shown, breaks that symmetry.", "The remaining notes are on the crystal's structure and ground state.", "In its magnetic order, a distortion strains the crystal by up to 0.9%, which is averaged out in the structure that is given."]}, "run_times": {"this_property": ["r²SCAN single point with electric field gradients, 2 runs (6 atoms, spin-polarised): 50 s (1,694 k-points) and 94 s (3,528 k-points) on 16 vCPUs (AMD EPYC).", "r²SCAN single point (6 atoms, 768 k-points, spin-polarised): 90 s on 4 vCPUs (AMD EPYC).", "Together these used 44 vCPU-minutes."]}}